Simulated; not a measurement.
{"material": "amorphous SiO₂/largely crystalline HfO₂ with an oxide layer of Lu", "family": "dipole layers between amorphous silica and largely crystalline hafnia", "design": {"dopant": "Lu", "codopant": null, "share": 50}, "added_cations_1e14_per_cm2": {"Lu": 7.26}, "method": "Learned potentials made this structure. NEP89 quenched the two films, and PET-MAD relaxed them, and then, with every mass set to 25 u, melted the middle of the stack at 5000 K, held it at 3200 K for 4.5 ps, cooled it to 1400 K in 9 ps and then to 100 K, and relaxed it. r²SCAN at 500 eV (PAW, Γ point, dipole correction) then relaxed it for up to 12 steps, towards 0.12 eV/Å. Atoms tagged 0 stayed where the potentials put them, and those tagged 2 moved as one body. The undoped stacks' and crystalline oxides' values were calculated beforehand in the DFT code, with the same PAW files. A threshold shift is the vacuum step of a blank, which is the same stack with a layer of HfO₂, less this stack's.", "check_against_measurements": "This method missed its check: for six elements, differences between mean shifts were 0.32 V off, where 0.25 was allowed and predicting no change gives 0.44. That supports a large change's direction, and not its size. The other quantities are unchecked. No measured shift was compared for Lu.", "limits": "There is no silicon channel, gate metal or fixed charge, and the layer was put at the interface by hand. The potentials have no explicit long-range electrostatics. PET-MAD's energies favour large dipoles more than r²SCAN's do, so it probably exaggerates differences between layers. The slab's free faces can set its gap. The melt's height is fixed by an assumed volume for each oxide, which the added thickness mostly repeats.", "note": "This is one small glass. Its step scatters from glass to glass by 0.6 to 1.2 V, depending on the layer, so only the mean of many is a prediction. A state's shares are as the DFT code divides it among the atoms, and another division would give other shares.", "zero_of_the_shifts": "The blank only adds HfO₂ to HfO₂, which should shift nothing, yet its vacuum step lies 0.26 ± 0.05 V from that of the stack with no layer, for an unknown cause. So the zero of these shifts is unsure by about that much, and those from the blank were mostly more negative than the measured ones. This layer's mean shift is negative from the blank and positive from the stack with no layer, so the calculation doesn't show which way it moves a threshold.", "threshold_shift_of_all_cells_V": {"mean": -0.252, "standard_error": 0.076, "cells": 128, "mean_from_the_stack_with_no_layer": 0.013}, "r2SCAN": {"vacuum_step_hafnia_less_silica_eV": -1.456, "slab_gap_eV": 3.841, "highest_filled_state_shares": {"Si": 0.02, "O": 0.94, "Hf": 0.01, "Lu": 0.03}, "lowest_empty_state_shares": {"Si": 0.0, "O": 0.39, "Hf": 0.61, "Lu": 0.0}, "threshold_shift_V": 0.037, "largest_force_left_eV_per_angstrom": 0.153, "dopants": {"Lu": {"effective_coordination_number": 5.42, "oxygen_bond_angstrom": 2.232, "share_of_its_oxygens_on_Si": 0.67, "share_of_its_oxygens_on_Hf": 0.48}}, "Si_O_Si_bridges": 38, "oxygens_on_one_Si": 20, "O_O_bonds": 0}, "structure_from_the_learned_potentials": {"cell_angstrom": [10.5, 10.5, 29.0], "elements": "Si O O Si Si Si Si O O Si Si O Si O O O O O O Si O O Si O O O O Si O Si O Si O O O O O O Si O O O Si O Si O Si Si O Si O Si Si O O Si O O O O O O O Si O Si O O O O O O O O O Hf Hf Hf O O O Hf O Hf O Hf O Hf Hf Hf O O O Hf O O Hf Hf O O Hf Hf O O O Hf O O Hf O O Hf O O O O O Hf Hf O O Hf O O Hf O O Hf Hf O O O O O O O O O O O Hf O O O Lu Lu O Lu O O Lu O O Lu O O O Lu Lu O O O Lu O", "tags": "00011000001101010111011001100101111101110100111110001101111001001010101012121222221222212211211211212121112211121121212211221222211121121121112211111111111111111111", "positions_angstrom": [[0.76, 0.581, 5.875], [4.452, 4.374, 8.04], [8.65, 3.185, 6.764], [1.871, 4.408, 12.384], [9.924, 4.986, 10.46], [4.683, 7.5, 6.574], [5.706, 1.906, 5.967], [0.191, 9.733, 6.581], [2.17, 0.05, 5.222], [8.631, 1.666, 6.174], [8.718, 9.59, 14.771], [2.619, 5.788, 9.25], [9.533, 9.768, 7.724], [10.103, 8.569, 20.218], [4.379, 6.017, 5.961], [8.743, 4.693, 11.503], [1.183, 1.844, 6.8], [1.097, 4.921, 13.702], [4.713, 5.677, 16.177], [4.629, 4.637, 11.724], [5.341, 3.475, 5.702], [5.816, 10.102, 9.286], [6.146, 6.3, 15.669], [3.704, 10.429, 7.477], [3.813, 7.754, 7.93], [10.04, 10.31, 14.127], [0.877, 4.475, 11.091], [9.352, 4.511, 7.367], [2.787, 3.875, 6.064], [6.554, 1.476, 15.142], [4.206, 8.718, 5.584], [5.959, 7.049, 10.456], [10.13, 10.079, 9.191], [6.325, 6.373, 14.067], [5.371, 3.436, 12.483], [8.046, 10.359, 10.773], [7.197, 1.58, 5.424], [7.0, 1.823, 16.69], [3.238, 4.313, 9.096], [7.092, 5.256, 16.521], [8.646, 0.603, 7.417], [3.983, 3.835, 10.446], [1.56, 3.396, 7.011], [2.054, 3.38, 8.556], [3.127, 7.316, 9.303], [1.941, 3.555, 18.127], [0.697, 7.684, 10.872], [0.022, 4.526, 14.819], [1.837, 8.159, 9.764], [7.62, 7.162, 7.723], [9.89, 1.242, 5.181], [4.726, 0.668, 8.507], [6.484, 9.955, 10.769], [2.28, 2.823, 12.566], [8.622, 8.436, 7.72], [9.69, 10.359, 10.744], [6.955, 6.838, 9.203], [3.993, 1.292, 9.791], [3.292, 5.258, 12.373], [9.582, 4.357, 8.964], [0.354, 4.46, 6.732], [10.182, 6.602, 10.215], [4.675, 0.869, 5.247], [4.265, 4.461, 6.416], [6.498, 8.33, 11.318], [3.661, 10.243, 5.852], [4.394, 7.395, 10.307], [8.454, 5.859, 7.138], [10.341, 8.992, 11.433], [5.608, 1.663, 7.584], [5.872, 5.681, 11.378], [6.298, 7.531, 6.836], [6.969, 6.564, 19.02], [6.56, 1.602, 23.816], [1.959, 6.86, 17.924], [5.122, 1.601, 22.291], [1.048, 1.739, 17.845], [10.377, 5.096, 22.286], [6.234, 10.35, 22.004], [9.004, 5.095, 23.755], [3.708, 6.856, 21.811], [10.372, 1.6, 22.288], [2.391, 8.764, 19.819], [5.119, 8.602, 22.296], [3.706, 10.354, 21.808], [7.707, 10.349, 23.388], [8.966, 3.341, 21.803], [3.196, 6.97, 19.77], [7.71, 6.849, 23.389], [7.71, 3.346, 23.386], [8.974, 4.97, 14.541], [4.98, 8.601, 20.141], [3.748, 8.606, 23.768], [0.787, 5.256, 18.248], [4.772, 5.016, 20.081], [8.96, 6.851, 21.804], [3.671, 10.221, 19.485], [6.122, 1.835, 18.58], [1.308, 8.601, 23.816], [9.841, 5.066, 19.987], [2.457, 6.851, 23.393], [5.68, 5.142, 18.189], [6.243, 3.349, 21.995], [10.26, 1.679, 20.172], [4.958, 1.174, 15.017], [3.345, 3.396, 19.659], [0.993, 3.348, 21.996], [6.565, 5.097, 23.816], [8.906, 3.179, 19.694], [0.459, 5.088, 16.258], [6.206, 7.813, 16.352], [2.459, 3.349, 23.39], [0.027, 10.473, 18.172], [7.897, 8.931, 19.093], [0.986, 6.851, 22.002], [3.414, 9.54, 17.323], [0.984, 10.352, 22.002], [8.8, 7.039, 19.675], [2.455, 10.352, 23.392], [9.0, 8.601, 23.759], [7.218, 2.79, 14.435], [3.356, 10.492, 15.44], [3.75, 1.601, 23.765], [3.715, 3.347, 21.807], [6.104, 8.431, 18.354], [6.235, 6.852, 22.005], [1.313, 5.098, 23.816], [10.371, 8.602, 22.288], [5.126, 5.098, 22.292], [10.29, 2.898, 14.93], [4.698, 3.313, 18.113], [2.485, 1.38, 19.248], [8.956, 10.352, 21.802], [7.218, 3.741, 18.72], [4.836, 1.68, 20.175], [6.56, 8.6, 23.819], [9.828, 6.789, 18.049], [7.793, 1.372, 19.595], [1.307, 1.604, 23.817], [5.547, 10.419, 18.328], [9.235, 10.365, 19.696], [4.227, 8.787, 14.698], [3.754, 5.1, 23.761], [9.0, 1.596, 23.761], [0.336, 8.531, 17.233], [4.083, 1.69, 11.827], [5.629, 0.079, 12.009], [6.134, 8.733, 13.635], [8.19, 8.452, 13.778], [9.834, 3.083, 17.89], [7.417, 4.608, 13.101], [4.545, 6.971, 18.272], [7.299, 0.06, 14.716], [8.369, 3.556, 16.232], [2.17, 5.201, 19.929], [9.088, 9.086, 16.232], [1.596, 8.399, 15.517], [1.108, 8.866, 13.548], [0.636, 1.552, 13.446], [2.354, 0.146, 13.565], [1.868, 1.17, 16.182], [1.431, 7.274, 12.226], [3.427, 7.5, 16.367], [10.307, 1.084, 11.543]]}, "structure_after_r2SCAN": {"cell_angstrom": [10.5, 10.5, 29.0], "elements": "Si O O Si Si Si Si O O Si Si O Si O O O O O O Si O O Si O O O O Si O Si O Si O O O O O O Si O O O Si O Si O Si Si O Si O Si Si O O Si O O O O O O O Si O Si O O O O O O O O O Hf Hf Hf O O O Hf O Hf O Hf O Hf Hf Hf O O O Hf O O Hf Hf O O Hf Hf O O O Hf O O Hf O O Hf O O O O O Hf Hf O O Hf O O Hf O O Hf Hf O O O O O O O O O O O Hf O O O Lu Lu O Lu O O Lu O O Lu O O O Lu Lu O O O Lu O", "tags": "00011000001101010111011001100101111101110100111110001101111001001010101012121222221222212211211211212121112211121121212211221222211121121121112211111111111111111111", "positions_angstrom": [[0.76, 0.581, 5.875], [4.452, 4.374, 8.04], [8.65, 3.185, 6.764], [1.899, 4.355, 12.258], [9.97, 4.993, 10.409], [4.683, 7.5, 6.574], [5.706, 1.906, 5.967], [0.191, 9.733, 6.581], [2.17, 0.05, 5.222], [8.631, 1.666, 6.174], [8.771, 9.692, 14.763], [2.641, 5.806, 9.254], [9.533, 9.768, 7.724], [9.983, 8.875, 19.889], [4.379, 6.017, 5.961], [8.81, 4.684, 11.458], [1.183, 1.844, 6.8], [0.989, 4.648, 13.542], [4.744, 5.798, 15.874], [4.613, 4.61, 11.691], [5.341, 3.475, 5.702], [5.842, 10.085, 9.232], [6.196, 6.429, 15.43], [3.704, 10.429, 7.477], [3.813, 7.754, 7.93], [10.018, 10.525, 14.114], [0.942, 4.476, 10.957], [9.352, 4.511, 7.367], [2.787, 3.875, 6.064], [6.498, 1.49, 14.88], [4.206, 8.718, 5.584], [5.97, 7.04, 10.428], [10.182, 10.121, 9.154], [6.429, 6.453, 13.842], [5.368, 3.43, 12.458], [8.086, 10.408, 10.694], [7.197, 1.58, 5.424], [6.747, 1.961, 16.438], [3.232, 4.321, 9.085], [7.102, 5.403, 16.313], [8.646, 0.603, 7.417], [3.967, 3.832, 10.422], [1.56, 3.396, 7.011], [2.054, 3.38, 8.556], [3.146, 7.332, 9.311], [1.883, 3.817, 17.707], [0.678, 7.673, 10.828], [0.001, 4.573, 14.789], [1.857, 8.171, 9.783], [7.62, 7.162, 7.723], [9.89, 1.242, 5.181], [4.726, 0.668, 8.507], [6.546, 9.944, 10.693], [2.349, 2.795, 12.437], [8.622, 8.436, 7.72], [9.729, 10.405, 10.699], [6.954, 6.794, 9.178], [4.017, 1.254, 9.814], [3.283, 5.259, 12.353], [9.582, 4.357, 8.964], [0.354, 4.46, 6.732], [10.183, 6.605, 10.136], [4.675, 0.869, 5.247], [4.265, 4.461, 6.416], [6.595, 8.314, 11.241], [3.661, 10.243, 5.852], [4.414, 7.445, 10.315], [8.454, 5.859, 7.138], [10.301, 8.984, 11.347], [5.608, 1.663, 7.584], [5.856, 5.651, 11.311], [6.298, 7.531, 6.836], [6.861, 6.79, 18.759], [6.349, 1.864, 23.509], [1.924, 7.021, 17.645], [4.911, 1.863, 21.983], [0.948, 2.088, 17.202], [10.166, 5.358, 21.979], [6.023, 10.612, 21.696], [8.794, 5.357, 23.447], [3.497, 7.118, 21.504], [10.161, 1.862, 21.98], [2.175, 8.972, 19.394], [4.908, 8.864, 21.989], [3.495, 10.616, 21.501], [7.496, 10.611, 23.081], [8.755, 3.603, 21.496], [3.086, 7.18, 19.434], [7.499, 7.111, 23.082], [7.499, 3.608, 23.079], [8.95, 4.86, 14.423], [4.759, 8.803, 19.814], [3.538, 8.868, 23.461], [0.643, 5.459, 18.011], [4.612, 5.27, 19.774], [8.749, 7.113, 21.497], [3.47, 10.445, 19.102], [5.958, 2.035, 18.333], [1.097, 8.863, 23.508], [9.675, 5.331, 19.747], [2.246, 7.113, 23.086], [5.599, 5.343, 17.928], [6.032, 3.611, 21.688], [10.073, 1.941, 19.922], [4.928, 1.173, 14.573], [3.183, 3.589, 19.305], [0.782, 3.61, 21.688], [6.354, 5.359, 23.509], [8.769, 3.435, 19.44], [0.537, 5.471, 15.974], [6.258, 7.948, 16.083], [2.248, 3.611, 23.082], [-0.053, 10.912, 17.825], [7.74, 9.188, 18.836], [0.775, 7.113, 21.695], [3.316, 9.654, 17.056], [0.773, 10.614, 21.695], [8.686, 7.322, 19.37], [2.244, 10.614, 23.085], [8.79, 8.863, 23.452], [7.297, 2.721, 14.184], [3.328, 10.46, 15.123], [3.539, 1.863, 23.458], [3.504, 3.609, 21.5], [5.978, 8.647, 18.075], [6.024, 7.114, 21.698], [1.102, 5.36, 23.508], [10.16, 8.864, 21.981], [4.915, 5.36, 21.985], [10.389, 2.965, 15.248], [4.586, 3.545, 17.823], [2.355, 1.612, 18.714], [8.745, 10.614, 21.494], [7.094, 3.916, 18.415], [4.618, 1.914, 19.872], [6.35, 8.862, 23.512], [9.833, 7.071, 17.838], [7.665, 1.602, 19.266], [1.097, 1.866, 23.51], [5.393, 10.631, 18.052], [9.132, 10.65, 19.347], [4.269, 8.791, 14.474], [3.543, 5.362, 23.454], [8.789, 1.858, 23.454], [0.53, 8.82, 17.203], [4.088, 1.556, 11.886], [5.722, 0.029, 11.966], [6.258, 8.76, 13.54], [8.364, 8.533, 13.733], [9.777, 3.515, 17.692], [7.394, 4.57, 12.932], [4.461, 7.158, 17.935], [7.287, 0.057, 14.688], [8.208, 3.607, 16.099], [2.02, 5.395, 19.63], [9.184, 9.226, 16.216], [1.638, 8.694, 15.319], [0.931, 8.96, 13.379], [0.738, 1.663, 13.47], [2.368, 0.138, 13.252], [1.902, 1.335, 15.654], [1.33, 7.243, 12.22], [3.353, 7.503, 16.041], [10.374, 1.084, 11.545]]}, "run_times": ["melt and quench of 2 cells with the learned potential PET-MAD, 64 runs (164 atoms): 2,737 to 4,659 s each on 4 vCPUs (AMD EPYC, Intel Xeon).", "r²SCAN relaxation, 128 runs (164 atoms): 130 to 1,307 s each on 16 vCPUs (AMD EPYC, Intel Xeon).", "HSE06 single point, 4 runs (164 atoms): 473 to 563 s each on 16 vCPUs (AMD EPYC)."]}